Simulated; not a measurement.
{"formula": "Mg3ZrAu4", "space_group": "P4/mmm", "property": "relaxed structure and formation energy", "method": {"name": "r²SCAN", "program": "our DFT code", "known_error": "On alloys and other crystals with few anions or none in our tests, it missed measured formation enthalpies by 0.05 eV per atom and volumes by 1.5% on average. Its competing phases and elements may have used any of our builds. Put on one zero, their energies agreed within 0.13 meV per atom in nine of ten, but about one magnetic run in fifty ended in another state."}, "notes": ["A learned potential took the relaxation's first steps, and DFT finished it. No distortion of lower symmetry was looked for, except any that an order of spins or orbitals brings, so the crystal may be unstable against one.", "The values with spin–orbit coupling rest on a further run, with no atom moved and the spins started along c. All the others leave it out. In our tests on six compounds, our DFT code and VASP differed by 0.01 eV per atom on average in the coupling's effect on the formation energy.", "The hull is built from a list of measured and predicted phases of these elements, in the same method. Most of those were relaxed by a learned potential and then loosely by DFT, which in a few left the potential's cell as it was.", "In our tests the cohesive energies of 22 transition metals missed by 0.4 eV per atom on average, and a compound carries its elements' errors in proportion.", "The states at the Fermi level are averaged over about 0.1 eV.", "A label such as Mg1 counts that element's sites, in the structure's order.", "The formation energy is relative to hcp Mg, ω-Zr (lower in r²SCAN than its usual form) and fcc Au.", "Our list of phases has no other structure of this formula, so none was compared.", "r²SCAN can give a metal moments that are too large, or that the real one lacks, and can choose the wrong order."], "caution": "Some of these results are doubtful; see the notes after them.", "values": {"formation_energy_eV_per_atom": -0.603, "energy_above_hull_meV_per_atom": 24, "cohesive_energy_eV_per_atom": 3.67, "band_gap_eV": 0.0, "states_at_fermi_level_per_eV_per_atom": 0.37, "unenhanced_sommerfeld_coefficient_mJ_per_K2_per_mol_of_atoms": 0.87, "density_g_per_cm3": 10.93, "volume_Å3_per_atom": 18.08, "magnetic_order": "antiferromagnetic", "kind_of_order_is_decided_in_this_method": false, "net_moment_μB_per_formula_unit": 0.0, "formation_energy_with_spin_orbit_eV_per_atom": -0.616, "band_gap_with_spin_orbit_eV": 0.0, "states_at_fermi_level_with_spin_orbit_per_eV_per_atom": 0.39, "dimensions_of_bonding": 3, "is_polar": false, "nearest_neighbours_Å": {"Mg–Au": 2.83, "Zr–Au": 2.96}, "neighbours": {"Mg1": "8 Au at 2.83 Å and 6 Mg (4 at 3.24 and 2 at 3.31 Å)", "Mg2": "8 Au (4 at 2.83 and 4 at 2.85 Å) and 5 Mg (4 at 3.24 and 1 at 3.31 Å)", "Zr": "8 Au at 2.96 Å and 4 Zr at 3.24 Å", "Au1": "8 Mg at 2.83 Å and 6 Au (4 at 3.24, 1 at 3.30 and 1 at 3.36 Å)", "Au2": "4 Mg at 2.85 Å, 4 Zr at 2.96 Å and 4 Au at 3.24 Å"}, "shortest_distances_of_other_pairs_Å": {"Mg–Zr": 3.57}, "lowest_mixture_of_other_formulas": [{"formula": "MgAu", "space_group": "Pm-3m", "share_of_atoms": 0.5, "formation_energy_eV_per_atom": -0.61, "structure_is_from": "the Materials Project"}, {"formula": "MgZrAu2", "space_group": "Fm-3m", "share_of_atoms": 0.5, "formation_energy_eV_per_atom": -0.644, "structure_is_from": "the Materials Project"}], "energy_above_that_mixture_meV_per_atom": 24}, "structure": {"cell": {"a": 3.243, "c": 13.754}, "sites": [["Mg", "1a", 0, 0, 0], ["Mg", "2g", 0, 0, 0.2407], ["Zr", "1b", 0, 0, 0.5], ["Au", "2h", 0.5, 0.5, 0.12], ["Au", "2h", 0.5, 0.5, 0.364]], "relaxed_in": "r²SCAN", "before_relaxation": {"source": "a calculated one from the Alexandria database", "space_group": "P4/mmm", "cell": {"a": 3.312, "c": 13.539}, "sites": [["Mg", "1a", 0, 0, 0], ["Mg", "2g", 0, 0, 0.2417], ["Zr", "1b", 0, 0, 0.5], ["Au", "2h", 0.5, 0.5, 0.1202], ["Au", "2h", 0.5, 0.5, 0.3644]]}}, "notes_on_the_results": {"notes": ["The magnetic order is undecided, since the lowest states are too close to rank with confidence."]}, "run_times": {"relaxation_and_ground_state": ["The learned potential PET-MAD, first guess at the structure, which DFT may not use (8 atoms): 21 s on 4 vCPUs (AMD EPYC).", "Our DFT code, r²SCAN single point, 6 runs: from 11 s (8 atoms, 64 k-points, spin-polarised) to 41 s (16 atoms, 128 k-points, spin-polarised, light settings) on 4 vCPUs, summing to 2.4 min.", "Our DFT code, r²SCAN single point, 6 runs (spin-polarised): from 17 s (16 atoms, 128 k-points, light settings) to 59 s (32 atoms, 64 k-points, light settings) on 16 vCPUs, summing to 3.5 min.", "Our DFT code, r²SCAN relaxation (8 atoms, 256 k-points, spin-polarised, 5 steps): 14 s on 16 vCPUs (AMD EPYC).", "Our DFT code, r²SCAN single point, 2 runs (16 atoms, 128 k-points, spin-polarised, light settings): 48 to 50 s each on 4 vCPUs (AMD EPYC).", "Our DFT code, r²SCAN single point with band energies (16 atoms, 338 k-points, bands at 100 k-points, spin-polarised): 38 s on 16 vCPUs (AMD EPYC).", "Our DFT code, r²SCAN single point with density of states (16 atoms, 98 k-points, 784-point k-mesh for the density of states, spin-polarised): 25 s on 16 vCPUs (AMD EPYC).", "Our DFT code, r²SCAN+SOC single point with density of states (16 atoms, 98 k-points, 784-point k-mesh for the density of states): 73 s on 16 vCPUs (AMD EPYC).", "Together these used 1.9 vCPU-hours."]}}